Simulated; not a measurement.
{"formula": "Mg2InNpO6", "space_group": "R3", "property": "band gap", "method": {"name": "HSE06, without phonons or spin–orbit coupling", "program": "dft", "known_error": "We have no test on such magnets, and in our tests on four magnetic dioxides of actinides HSE06 missed the measured gap by 0.3 eV on average."}, "notes": ["HSE06's band edges were sought on its k-mesh, at points where the ground state's bands lie at or near their edges, and where its own levels pointed to a narrower gap. So a place that symmetry doesn't fix is usually taken from those bands, and is only rough.", "Spin–orbit coupling, which is left out, splits a partly filled f shell, and may change this gap markedly.", "Coordinates of k are in the reciprocal axes of the conventional cell.", "The remaining notes are on the crystal's structure and ground state.", "A partly filled 5f shell has several states in r²SCAN, and a calculation can end in one that is up to 0.1 eV per atom above the lowest, with another gap and another ranking of the magnetic orders.", "The ground state's moments on neptunium are the spins alone, without the orbital moments that spin–orbit coupling brings. The real moments on neptunium, and their order, may be quite different, or they may vanish.", "r²SCAN puts the filled 5f levels of neptunium too high and the empty ones too low, so the real gap may be much wider than r²SCAN's, as it was by 1.5 to 2 eV in our tests of three dioxides.", "r²SCAN can choose the wrong magnetic order, or give one to a crystal that really has none."], "structure": {"cell": {"a": 5.377, "c": 14.502}, "sites": [["Mg", "3a", 0, 0, 0], ["Mg", "3a", 0, 0, 0.4949], ["In", "3a", 0, 0, 0.2072], ["Np", "3a", 0, 0, 0.7034], ["O", "9b", 0.0095, 0.3077, 0.103], ["O", "9b", 0.0116, 0.7068, 0.6042]], "relaxed_in": "r²SCAN", "starting_structure": "a calculated one from the Alexandria database"}, "values": {"band_gap_eV": 3.11, "gap_type": "direct", "valence_top_at": "near k = (0.63, −0.26, 0.45)", "conduction_bottom_at": "near k = (0.63, −0.26, 0.45)", "least_direct_gap_eV": 3.11, "band_gap_with_spin_orbit_eV": null}, "ground_state": {"method": "r²SCAN", "program": "dft", "energy_above_hull_meV_per_atom": 67, "band_gap_eV": 1.09, "band_gap_with_spin_orbit_eV": 0.81, "magnetic_order": "ferromagnetic"}, "notes_on_the_results": {"notes": ["Both edges belong to the majority spin.", "The conduction bands are as low at a point near k = (0.21, 0.29, 0.38), to within 0.01 eV.", "HSE06 with spin–orbit coupling isn't set up here for magnets. The change that the coupling makes in r²SCAN would leave a gap of 2.83 eV, but what it does to this partly filled shell there needn't hold in HSE06.", "The remaining notes are on the crystal's structure and ground state.", "A run with spin–orbit coupling can settle in several states, so it was started both afresh and from the saved density of a run without the coupling. The start from the density gives the values with the coupling, since it ended 187 meV per Np atom below the fresh start, which had a gap of 0.07 eV. These starts can't rule out a still lower state. Each run that read the density was on the DFT code, and its time includes a repeat of the run that saved it."]}, "run_times": {"this_property": ["HSE06 single point with band energies, 2 runs (10 atoms, 4×4×4 k-mesh, bands at 2 k-points, spin-polarised): 87 s to 6.4 min each on 16 vCPUs (Intel Xeon).", "PBEsol+U single point, 2 runs (10 atoms, 25 k-points, spin-polarised): 3 to 4 s each on 4 vCPUs (AMD EPYC).", "PBEsol+U search for the lowest filling of the orbitals (10 atoms, 25 k-points, spin-polarised, light settings): 46 s on 4 vCPUs (AMD EPYC).", "Together these used 2.2 vCPU-hours."]}}